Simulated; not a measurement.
{"material": "amorphous P₀.₈Al₀.₂O₂.₃ on GaN", "family": "amorphous insulators on GaN and silicon carbide", "design": {"channel": "GaN", "host": "P", "guest": "Al", "share": 0.2, "nitrogen": 0}, "what": "one periodic stack of amorphous P₀.₈Al₀.₂O₂.₃ and GaN(0001), with two interfaces", "formula": "Al7Ga120H18N120O92P29", "method": "Quenched from the melt with the learned potential PET-MAD, and partly relaxed in r²SCAN with the channel's inner planes held. The barriers use this stack's line-up, HSE06 edges for the channel, and dielectric-dependent PBE0 edges for the vibrating glass. The channel is two mirrored halves, whose backs are capped with hydrogen and face each other across a gap.", "check_against_measurements": {"summary": "Barriers for holes were compared with 18 photoemission values from three groups, mostly of simple oxides on GaN. A change of insulator within one group's values was 0.63 eV off, against 1.03 eV for predicting no change, but among the metal oxides alone it was hardly better than predicting no change. Barriers for electrons failed the same check (1.6 eV off, no better than no change), and oxynitrides, the interface's own dipole and the other properties are unchecked.", "properties": {"barrier for holes": {"bar": "missed, with an error in a change of 0.63 eV, where 0.5 was allowed and predicting no change gives 1.03", "least_change_taken_as_resolved": "0.65 eV"}}, "failed": {"barrier for electrons": "an error in a change of 1.63 eV, against a bar of 0.50 and 1.60 for predicting no change"}}, "known_limit": "Against 12 measured cases on GaN and SiC, ten of this method's conduction edges were within about 0.8 eV, as often high as low. MgO's was about 3 eV too low, and that of an oxide of Al and Ti 1.5 eV too high. So a change in the barrier for electrons between insulators was no better than predicting none.", "caveats": ["By our own rule, a cell is partly crystallised if its cations' strongest Bragg peak is over half a perfect crystal's. Glassy ones have 0.15 to 0.4 of it, and some lie between.", "The hybrid's gaps of these glasses can miss those of real films by about 2 eV either way. Silica's is 9.9 eV against a measured 8.9 (Afanas'ev and Stesmans, 2000), and MgO's barriers on GaN are 2.3 eV for holes and 0.1 for electrons, against a measured 1.2 and 2.8 (Supardan and colleagues, 2019)."], "quench_ps": 13.8, "partly_crystallised": false, "strongest_bragg_peak_of_the_cations": 0.228, "barriers_ev": {"electrons": 3.236, "holes": 3.068}, "r2scan_gap_at_one_k_point_ev": 1.678, "largest_force_left_ev_angstrom": 0.117, "structure_from_learned_potential": {"lattice_angstrom": [[9.567, 5.524, 0.0], [-9.567, 5.524, 0.0], [0.0, 0.0, 51.752]], "sites_fractional": [["Ga", 0.994, 0.493, 0.5411], ["Ga", 0.1875, 0.8348, 0.5459], ["Ga", 0.0022, 0.9972, 0.541], ["Ga", 0.1664, 0.3352, 0.5407], ["Ga", 0.3362, 0.6807, 0.5477], ["Ga", 0.3332, 0.1673, 0.5388], ["Ga", 0.4974, 0.4981, 0.541], ["Ga", 0.673, 0.8341, 0.5414], ["Ga", 0.4851, 0.9807, 0.5422], ["Ga", 0.6601, 0.3288, 0.5431], ["Ga", 0.8392, 0.6669, 0.5419], ["Ga", 0.8313, 0.1621, 0.5417], ["N", 0.1613, 0.6583, 0.5311], ["N", 0.332, 0.0031, 0.5283], ["N", 0.1649, 0.1673, 0.5295], ["N", 0.3335, 0.5048, 0.5306], ["N", 0.5082, 0.8272, 0.529], ["N", 0.501, 0.3345, 0.528], ["N", 0.6695, 0.6644, 0.5309], ["N", 0.837, 0.9996, 0.5286], ["N", 0.6594, 0.159, 0.5321], ["N", 0.8271, 0.4938, 0.53], ["N", 0.0056, 0.8327, 0.5301], ["N", 0.9957, 0.3281, 0.5291], ["Ga", 0.1672, 0.6665, 0.4933], ["Ga", 0.3322, 0.999, 0.4916], ["Ga", 0.1659, 0.1666, 0.4916], ["Ga", 0.3337, 0.5024, 0.4929], ["Ga", 0.5002, 0.8313, 0.4922], ["Ga", 0.5007, 0.3339, 0.4913], ["Ga", 0.6673, 0.6667, 0.4924], ["Ga", 0.8336, 0.9997, 0.4916], ["Ga", 0.6648, 0.1652, 0.493], ["Ga", 0.8322, 0.4991, 0.4922], ["Ga", 0.0019, 0.8333, 0.4927], ["Ga", 0.9994, 0.3327, 0.4917], ["N", 0.0, 0.5, 0.4796], ["N", 0.1667, 0.8333, 0.4796], ["N", 0.0, 0.0, 0.4796], ["N", 0.1667, 0.3333, 0.4796], ["N", 0.3333, 0.6667, 0.4796], ["N", 0.3333, 0.1667, 0.4796], ["N", 0.5, 0.5, 0.4796], ["N", 0.6667, 0.8333, 0.4796], ["N", 0.5, 0.0, 0.4796], ["N", 0.6667, 0.3333, 0.4796], ["N", 0.8333, 0.6667, 0.4796], ["N", 0.8333, 0.1667, 0.4796], ["Ga", 0.0, 0.5, 0.4418], ["Ga", 0.1667, 0.8333, 0.4418], ["Ga", 0.0, 0.0, 0.4418], ["Ga", 0.1667, 0.3333, 0.4418], ["Ga", 0.3333, 0.6667, 0.4418], ["Ga", 0.3333, 0.1667, 0.4418], ["Ga", 0.5, 0.5, 0.4418], ["Ga", 0.6667, 0.8333, 0.4418], ["Ga", 0.5, 0.0, 0.4418], ["Ga", 0.6667, 0.3333, 0.4418], ["Ga", 0.8333, 0.6667, 0.4418], ["Ga", 0.8333, 0.1667, 0.4418], ["N", 0.1667, 0.6667, 0.4294], ["N", 0.3333, 1.0, 0.4294], ["N", 0.1667, 0.1667, 0.4294], ["N", 0.3333, 0.5, 0.4294], ["N", 0.5, 0.8333, 0.4294], ["N", 0.5, 0.3333, 0.4294], ["N", 0.6667, 0.6667, 0.4294], ["N", 0.8333, 1.0, 0.4294], ["N", 0.6667, 0.1667, 0.4294], ["N", 0.8333, 0.5, 0.4294], ["N", 0.0, 0.8333, 0.4294], ["N", 1.0, 0.3333, 0.4294], ["Ga", 0.1667, 0.6667, 0.3916], ["Ga", 0.3333, 1.0, 0.3916], ["Ga", 0.1667, 0.1667, 0.3916], ["Ga", 0.3333, 0.5, 0.3916], ["Ga", 0.5, 0.8333, 0.3916], ["Ga", 0.5, 0.3333, 0.3916], ["Ga", 0.6667, 0.6667, 0.3916], ["Ga", 0.8333, 1.0, 0.3916], ["Ga", 0.6667, 0.1667, 0.3916], ["Ga", 0.8333, 0.5, 0.3916], ["Ga", 0.0, 0.8333, 0.3916], ["Ga", 1.0, 0.3333, 0.3916], ["N", 0.0, 0.5, 0.3792], ["N", 0.1667, 0.8333, 0.3792], ["N", 0.0, 0.0, 0.3792], ["N", 0.1667, 0.3333, 0.3792], ["N", 0.3333, 0.6667, 0.3792], ["N", 0.3333, 0.1667, 0.3792], ["N", 0.5, 0.5, 0.3792], ["N", 0.6667, 0.8333, 0.3792], ["N", 0.5, 0.0, 0.3792], ["N", 0.6667, 0.3333, 0.3792], ["N", 0.8333, 0.6667, 0.3792], ["N", 0.8333, 0.1667, 0.3792], ["Ga", 0.0, 0.5, 0.3414], ["Ga", 0.1667, 0.8333, 0.3414], ["Ga", 0.0, 0.0, 0.3414], ["Ga", 0.1667, 0.3333, 0.3414], ["Ga", 0.3333, 0.6667, 0.3414], ["Ga", 0.3333, 0.1667, 0.3414], ["Ga", 0.5, 0.5, 0.3414], ["Ga", 0.6667, 0.8333, 0.3414], ["Ga", 0.5, 0.0, 0.3414], ["Ga", 0.6667, 0.3333, 0.3414], ["Ga", 0.8333, 0.6667, 0.3414], ["Ga", 0.8333, 0.1667, 0.3414], ["N", 0.1667, 0.6667, 0.329], ["N", 0.3333, 1.0, 0.329], ["N", 0.1667, 0.1667, 0.329], ["N", 0.3333, 0.5, 0.329], ["N", 0.5, 0.8333, 0.329], ["N", 0.5, 0.3333, 0.329], ["N", 0.6667, 0.6667, 0.329], ["N", 0.8333, 1.0, 0.329], ["N", 0.6667, 0.1667, 0.329], ["N", 0.8333, 0.5, 0.329], ["N", 0.0, 0.8333, 0.329], ["N", 1.0, 0.3333, 0.329], ["H", 0.3333, 1.0, 0.3093], ["H", 0.1667, 0.1667, 0.3093], ["H", 0.3333, 0.5, 0.3093], ["H", 0.5, 0.8333, 0.3093], ["H", 0.6667, 0.6667, 0.3093], ["H", 0.6667, 0.1667, 0.3093], ["H", 0.8333, 0.5, 0.3093], ["H", 0.0, 0.8333, 0.3093], ["H", 1.0, 0.3333, 0.3093], ["Ga", 0.0025, 0.5008, 0.999], ["Ga", 0.1653, 0.8315, 0.0014], ["Ga", 0.0049, 0.0016, 0.9997], ["Ga", 0.1753, 0.3461, 0.9979], ["Ga", 0.3347, 0.6673, 0.0011], ["Ga", 0.3355, 0.1666, 0.0018], ["Ga", 0.5088, 0.501, 0.0011], ["Ga", 0.6691, 0.8405, 0.9991], ["Ga", 0.4982, 0.9981, 0.0028], ["Ga", 0.6571, 0.3214, 0.0017], ["Ga", 0.8351, 0.6682, 0.9996], ["Ga", 0.8339, 0.1746, 0.9991], ["N", 0.1676, 0.6674, 0.0129], ["N", 0.33, 0.9993, 0.0138], ["N", 0.1701, 0.1737, 0.0107], ["N", 0.3423, 0.5035, 0.0126], ["N", 0.5025, 0.8335, 0.0127], ["N", 0.4965, 0.3324, 0.0146], ["N", 0.6706, 0.6747, 0.0117], ["N", 0.8379, 0.0054, 0.0105], ["N", 0.6642, 0.1618, 0.0146], ["N", 0.8278, 0.4955, 0.0112], ["N", 0.9976, 0.8326, 0.013], ["N", 0.0064, 0.3355, 0.0122], ["Ga", 0.1664, 0.6663, 0.0502], ["Ga", 0.3327, 0.0, 0.051], ["Ga", 0.1672, 0.1686, 0.0495], ["Ga", 0.3342, 0.4996, 0.0501], ["Ga", 0.5006, 0.833, 0.0504], ["Ga", 0.4996, 0.3332, 0.0513], ["Ga", 0.6674, 0.6682, 0.0498], ["Ga", 0.8341, 0.0013, 0.0492], ["Ga", 0.667, 0.1663, 0.0511], ["Ga", 0.8329, 0.4993, 0.0495], ["Ga", 0.9993, 0.8331, 0.0503], ["Ga", 0.0012, 0.3336, 0.0496], ["N", 0.0, 0.5, 0.0626], ["N", 0.1667, 0.8333, 0.0626], ["N", 0.0, 0.0, 0.0626], ["N", 0.1667, 0.3333, 0.0626], ["N", 0.3333, 0.6667, 0.0626], ["N", 0.3333, 0.1667, 0.0626], ["N", 0.5, 0.5, 0.0626], ["N", 0.6667, 0.8333, 0.0626], ["N", 0.5, 0.0, 0.0626], ["N", 0.6667, 0.3333, 0.0626], ["N", 0.8333, 0.6667, 0.0626], ["N", 0.8333, 0.1667, 0.0626], ["Ga", 0.0, 0.5, 0.1004], ["Ga", 0.1667, 0.8333, 0.1004], ["Ga", 0.0, 0.0, 0.1004], ["Ga", 0.1667, 0.3333, 0.1004], ["Ga", 0.3333, 0.6667, 0.1004], ["Ga", 0.3333, 0.1667, 0.1004], ["Ga", 0.5, 0.5, 0.1004], ["Ga", 0.6667, 0.8333, 0.1004], ["Ga", 0.5, 0.0, 0.1004], ["Ga", 0.6667, 0.3333, 0.1004], ["Ga", 0.8333, 0.6667, 0.1004], ["Ga", 0.8333, 0.1667, 0.1004], ["N", 0.1667, 0.6667, 0.1127], ["N", 0.3333, 1.0, 0.1127], ["N", 0.1667, 0.1667, 0.1127], ["N", 0.3333, 0.5, 0.1127], ["N", 0.5, 0.8333, 0.1127], ["N", 0.5, 0.3333, 0.1127], ["N", 0.6667, 0.6667, 0.1127], ["N", 0.8333, 1.0, 0.1127], ["N", 0.6667, 0.1667, 0.1127], ["N", 0.8333, 0.5, 0.1127], ["N", 0.0, 0.8333, 0.1127], ["N", 1.0, 0.3333, 0.1127], ["Ga", 0.1667, 0.6667, 0.1506], ["Ga", 0.3333, 1.0, 0.1506], ["Ga", 0.1667, 0.1667, 0.1506], ["Ga", 0.3333, 0.5, 0.1506], ["Ga", 0.5, 0.8333, 0.1506], ["Ga", 0.5, 0.3333, 0.1506], ["Ga", 0.6667, 0.6667, 0.1506], ["Ga", 0.8333, 1.0, 0.1506], ["Ga", 0.6667, 0.1667, 0.1506], ["Ga", 0.8333, 0.5, 0.1506], ["Ga", 0.0, 0.8333, 0.1506], ["Ga", 1.0, 0.3333, 0.1506], ["N", 0.0, 0.5, 0.1629], ["N", 0.1667, 0.8333, 0.1629], ["N", 0.0, 0.0, 0.1629], ["N", 0.1667, 0.3333, 0.1629], ["N", 0.3333, 0.6667, 0.1629], ["N", 0.3333, 0.1667, 0.1629], ["N", 0.5, 0.5, 0.1629], ["N", 0.6667, 0.8333, 0.1629], ["N", 0.5, 0.0, 0.1629], ["N", 0.6667, 0.3333, 0.1629], ["N", 0.8333, 0.6667, 0.1629], ["N", 0.8333, 0.1667, 0.1629], ["Ga", 0.0, 0.5, 0.2007], ["Ga", 0.1667, 0.8333, 0.2007], ["Ga", 0.0, 0.0, 0.2007], ["Ga", 0.1667, 0.3333, 0.2007], ["Ga", 0.3333, 0.6667, 0.2007], ["Ga", 0.3333, 0.1667, 0.2007], ["Ga", 0.5, 0.5, 0.2007], ["Ga", 0.6667, 0.8333, 0.2007], ["Ga", 0.5, 0.0, 0.2007], ["Ga", 0.6667, 0.3333, 0.2007], ["Ga", 0.8333, 0.6667, 0.2007], ["Ga", 0.8333, 0.1667, 0.2007], ["N", 0.1667, 0.6667, 0.2131], ["N", 0.3333, 1.0, 0.2131], ["N", 0.1667, 0.1667, 0.2131], ["N", 0.3333, 0.5, 0.2131], ["N", 0.5, 0.8333, 0.2131], ["N", 0.5, 0.3333, 0.2131], ["N", 0.6667, 0.6667, 0.2131], ["N", 0.8333, 1.0, 0.2131], ["N", 0.6667, 0.1667, 0.2131], ["N", 0.8333, 0.5, 0.2131], ["N", 0.0, 0.8333, 0.2131], ["N", 1.0, 0.3333, 0.2131], ["H", 0.3333, 1.0, 0.2328], ["H", 0.1667, 0.1667, 0.2328], ["H", 0.3333, 0.5, 0.2328], ["H", 0.5, 0.8333, 0.2328], ["H", 0.6667, 0.6667, 0.2328], ["H", 0.6667, 0.1667, 0.2328], ["H", 0.8333, 0.5, 0.2328], ["H", 0.0, 0.8333, 0.2328], ["H", 1.0, 0.3333, 0.2328], ["O", 0.3485, 0.2016, 0.8959], ["O", 0.8792, 0.789, 0.6893], ["O", 0.1778, 0.1559, 0.6159], ["O", 0.2968, 0.4204, 0.6165], ["P", 0.96, 0.4632, 0.6044], ["O", 0.5359, 0.8999, 0.9248], ["O", 0.2382, 0.6084, 0.8369], ["O", 0.6234, 0.6205, 0.7934], ["Al", 0.5054, 0.3181, 0.8273], ["O", 0.3494, 0.1858, 0.5743], ["O", 0.4453, 0.5631, 0.9385], ["O", 0.9514, 0.6298, 0.6709], ["O", 0.4495, 0.9745, 0.9677], ["O", 0.1486, 0.3298, 0.5767], ["P", 0.2981, 0.6436, 0.81], ["O", 0.144, 0.7295, 0.8713], ["O", 0.3565, 0.995, 0.7729], ["P", 0.4756, 0.3172, 0.5853], ["P", 0.4526, 0.1029, 0.956], ["P", 0.1026, 0.2789, 0.8856], ["P", 0.2997, 0.2853, 0.6283], ["O", 0.653, 0.5514, 0.924], ["P", 0.833, 0.0002, 0.5869], ["O", 0.1161, 0.8358, 0.5787], ["P", 0.9879, 0.739, 0.5941], ["O", 0.7288, 0.3628, 0.7355], ["O", 0.5765, 0.4742, 0.9692], ["O", 0.1819, 0.9825, 0.8686], ["O", 0.4841, 0.4613, 0.8292], ["O", 0.5431, 0.9368, 0.8502], ["O", 0.6156, 0.192, 0.771], ["O", 0.1598, 0.2035, 0.8659], ["O", 0.7976, 0.5782, 0.7624], ["P", 0.04, 0.9284, 0.679], ["O", 0.3425, 0.6639, 0.9662], ["P", 0.6698, 0.1974, 0.7426], ["O", 0.1407, 0.8356, 0.9664], ["O", 0.8085, 0.1932, 0.7477], ["O", 0.6865, 0.3751, 0.8325], ["P", 0.8244, 0.1556, 0.9047], ["O", 0.399, 0.8067, 0.8081], ["O", 0.8808, 0.8436, 0.7372], ["Al", 0.0216, 0.457, 0.7807], ["O", 0.1404, 0.8788, 0.685], ["O", 0.3027, 0.094, 0.9613], ["P", 0.7029, 0.5297, 0.9513], ["O", 0.1107, 0.4068, 0.8722], ["O", 0.9224, 0.059, 0.7575], ["O", 0.3066, 0.9076, 0.8392], ["O", 0.612, 0.319, 0.5791], ["O", 0.1489, 0.6587, 0.7006], ["O", 0.8848, 0.2931, 0.9187], ["O", 0.8498, 0.3751, 0.6222], ["P", 0.9748, 0.9499, 0.7617], ["P", 0.4549, 0.9297, 0.829], ["O", 0.4909, 0.1209, 0.9279], ["P", 0.1389, 0.9546, 0.9513], ["O", 0.5184, 0.0642, 0.8121], ["O", 0.7994, 0.0295, 0.9239], ["O", 0.819, 0.6665, 0.9631], ["Al", 0.1043, 0.555, 0.8601], ["P", 0.6618, 0.8929, 0.9339], ["O", 0.6849, 0.1147, 0.8925], ["O", 0.0132, 0.2964, 0.7763], ["O", 0.2266, 0.4014, 0.9633], ["O", 0.5847, 0.7238, 0.8349], ["Al", 0.7976, 0.6735, 0.7901], ["O", 0.7047, 0.8651, 0.5775], ["O", 0.7837, 0.0886, 0.7939], ["O", 0.0114, 0.6262, 0.6083], ["P", 0.5338, 0.6055, 0.8174], ["O", 0.3097, 0.29, 0.6563], ["P", 0.8771, 0.1565, 0.7722], ["O", 0.8596, 0.0057, 0.616], ["P", 0.277, 0.1583, 0.8712], ["Al", 0.8738, 0.3628, 0.9492], ["O", 0.1367, 0.9443, 0.9233], ["P", 0.8349, 0.609, 0.6894], ["P", 0.8393, 0.4769, 0.8253], ["O", 0.6611, 0.7702, 0.919], ["O", 0.9003, 0.8535, 0.7844], ["O", 0.3637, 0.9347, 0.8869], ["O", 0.6746, 0.8762, 0.9624], ["O", 0.1964, 0.7397, 0.6512], ["O", 0.4591, 0.2365, 0.7969], ["O", 0.4435, 0.3066, 0.6153], ["O", 0.7515, 0.4264, 0.9458], ["O", 0.8878, 0.4211, 0.8028], ["O", 0.1231, 0.0107, 0.7577], ["P", 0.2459, 0.8839, 0.8678], ["O", 0.7453, 0.9195, 0.7064], ["O", 0.9307, 0.1635, 0.8841], ["P", 0.1303, 0.7121, 0.6762], ["O", 0.7975, 0.2108, 0.9673], ["O", 0.8542, 0.6633, 0.578], ["O", 0.1031, 0.4627, 0.6115], ["O", 0.4955, 0.5658, 0.8893], ["O", 0.8863, 0.6017, 0.7176], ["O", 0.8283, 0.1289, 0.5773], ["P", 0.8614, 0.8979, 0.711], ["P", 0.2872, 0.5393, 0.9471], ["O", 0.3866, 0.5769, 0.8029], ["O", 0.9718, 0.0034, 0.5773], ["O", 0.6876, 0.5255, 0.6844], ["O", 0.8565, 0.6187, 0.8168], ["O", 0.5411, 0.2285, 0.9727], ["O", 0.1834, 0.5968, 0.79], ["O", 0.0168, 0.0131, 0.7016], ["O", 0.3683, 0.1963, 0.847], ["O", 0.9342, 0.4968, 0.8485], ["O", 0.0436, 0.0008, 0.9647], ["Al", 0.5136, 0.0171, 0.9049], ["O", 0.1512, 0.2849, 0.9118], ["P", 0.5473, 0.6035, 0.9153], ["P", 0.2181, 0.4543, 0.5949], ["P", 0.8474, 0.5114, 0.7431], ["O", 0.4835, 0.4536, 0.5763], ["O", 0.9409, 0.4377, 0.5753], ["O", 0.9759, 0.5091, 0.7518], ["O", 0.9748, 0.8239, 0.616], ["Al", 0.0182, 1.0, 0.6184], ["O", 0.3115, 0.5913, 0.5818], ["P", 0.468, 0.1128, 0.7861], ["O", 0.3546, 0.8478, 0.5647], ["O", 0.0294, 0.9846, 0.6541], ["O", 0.0113, 0.4973, 0.9649], ["O", 0.577, 0.1086, 0.7228], ["O", 0.2165, 0.5512, 0.9243]]}, "structure_after_r2scan": {"lattice_angstrom": [[9.567, 5.524, 0.0], [-9.567, 5.524, 0.0], [0.0, 0.0, 51.752]], "sites_fractional": [["Ga", 0.9952, 0.4944, 0.5411], ["Ga", 0.1896, 0.8371, 0.5457], ["Ga", 0.0024, 0.9978, 0.5411], ["Ga", 0.1671, 0.3364, 0.541], ["Ga", 0.3371, 0.6819, 0.5475], ["Ga", 0.3338, 0.1677, 0.5386], ["Ga", 0.4981, 0.4988, 0.5409], ["Ga", 0.6728, 0.8345, 0.541], ["Ga", 0.4858, 0.9813, 0.5422], ["Ga", 0.6606, 0.3293, 0.5428], ["Ga", 0.8415, 0.6681, 0.5422], ["Ga", 0.8312, 0.1628, 0.5413], ["N", 0.1622, 0.6598, 0.531], ["N", 0.3333, 0.0042, 0.5281], ["N", 0.1653, 0.1683, 0.5297], ["N", 0.334, 0.5055, 0.5307], ["N", 0.5084, 0.8279, 0.5288], ["N", 0.5017, 0.3354, 0.528], ["N", 0.6711, 0.665, 0.5312], ["N", 0.8375, 0.0004, 0.5286], ["N", 0.6595, 0.1597, 0.532], ["N", 0.8279, 0.4947, 0.5302], ["N", 0.006, 0.8338, 0.5301], ["N", 0.9965, 0.329, 0.5294], ["Ga", 0.1672, 0.6668, 0.4931], ["Ga", 0.3323, 0.9992, 0.4914], ["Ga", 0.1658, 0.1667, 0.4918], ["Ga", 0.3337, 0.5024, 0.4929], ["Ga", 0.5002, 0.8315, 0.492], ["Ga", 0.5008, 0.334, 0.4912], ["Ga", 0.6676, 0.6667, 0.4925], ["Ga", 0.8338, 0.9998, 0.4915], ["Ga", 0.6645, 0.1651, 0.4929], ["Ga", 0.8323, 0.4994, 0.4922], ["Ga", 0.0017, 0.8335, 0.4927], ["Ga", 0.9996, 0.3329, 0.4918], ["N", 0.0, 0.5, 0.4796], ["N", 0.1667, 0.8333, 0.4796], ["N", 0.0, 0.0, 0.4796], ["N", 0.1667, 0.3333, 0.4796], ["N", 0.3333, 0.6667, 0.4796], ["N", 0.3333, 0.1667, 0.4796], ["N", 0.5, 0.5, 0.4796], ["N", 0.6667, 0.8333, 0.4796], ["N", 0.5, 0.0, 0.4796], ["N", 0.6667, 0.3333, 0.4796], ["N", 0.8333, 0.6667, 0.4796], ["N", 0.8333, 0.1667, 0.4796], ["Ga", 0.0, 0.5, 0.4418], ["Ga", 0.1667, 0.8333, 0.4418], ["Ga", 0.0, 0.0, 0.4418], ["Ga", 0.1667, 0.3333, 0.4418], ["Ga", 0.3333, 0.6667, 0.4418], ["Ga", 0.3333, 0.1667, 0.4418], ["Ga", 0.5, 0.5, 0.4418], ["Ga", 0.6667, 0.8333, 0.4418], ["Ga", 0.5, 0.0, 0.4418], ["Ga", 0.6667, 0.3333, 0.4418], ["Ga", 0.8333, 0.6667, 0.4418], ["Ga", 0.8333, 0.1667, 0.4418], ["N", 0.1667, 0.6667, 0.4294], ["N", 0.3333, 1.0, 0.4294], ["N", 0.1667, 0.1667, 0.4294], ["N", 0.3333, 0.5, 0.4294], ["N", 0.5, 0.8333, 0.4294], ["N", 0.5, 0.3333, 0.4294], ["N", 0.6667, 0.6667, 0.4294], ["N", 0.8333, 1.0, 0.4294], ["N", 0.6667, 0.1667, 0.4294], ["N", 0.8333, 0.5, 0.4294], ["N", 0.0, 0.8333, 0.4294], ["N", 1.0, 0.3333, 0.4294], ["Ga", 0.1667, 0.6667, 0.3916], ["Ga", 0.3333, 1.0, 0.3916], ["Ga", 0.1667, 0.1667, 0.3916], ["Ga", 0.3333, 0.5, 0.3916], ["Ga", 0.5, 0.8333, 0.3916], ["Ga", 0.5, 0.3333, 0.3916], ["Ga", 0.6667, 0.6667, 0.3916], ["Ga", 0.8333, 1.0, 0.3916], ["Ga", 0.6667, 0.1667, 0.3916], ["Ga", 0.8333, 0.5, 0.3916], ["Ga", 0.0, 0.8333, 0.3916], ["Ga", 1.0, 0.3333, 0.3916], ["N", 0.0, 0.5, 0.3792], ["N", 0.1667, 0.8333, 0.3792], ["N", 0.0, 0.0, 0.3792], ["N", 0.1667, 0.3333, 0.3792], ["N", 0.3333, 0.6667, 0.3792], ["N", 0.3333, 0.1667, 0.3792], ["N", 0.5, 0.5, 0.3792], ["N", 0.6667, 0.8333, 0.3792], ["N", 0.5, 0.0, 0.3792], ["N", 0.6667, 0.3333, 0.3792], ["N", 0.8333, 0.6667, 0.3792], ["N", 0.8333, 0.1667, 0.3792], ["Ga", 0.0, 0.5, 0.3414], ["Ga", 0.1667, 0.8333, 0.3414], ["Ga", 0.0, 0.0, 0.3414], ["Ga", 0.1667, 0.3333, 0.3414], ["Ga", 0.3333, 0.6667, 0.3414], ["Ga", 0.3333, 0.1667, 0.3414], ["Ga", 0.5, 0.5, 0.3414], ["Ga", 0.6667, 0.8333, 0.3414], ["Ga", 0.5, 0.0, 0.3414], ["Ga", 0.6667, 0.3333, 0.3414], ["Ga", 0.8333, 0.6667, 0.3414], ["Ga", 0.8333, 0.1667, 0.3414], ["N", 0.1667, 0.6667, 0.329], ["N", 0.3333, 1.0, 0.329], ["N", 0.1667, 0.1667, 0.329], ["N", 0.3333, 0.5, 0.329], ["N", 0.5, 0.8333, 0.329], ["N", 0.5, 0.3333, 0.329], ["N", 0.6667, 0.6667, 0.329], ["N", 0.8333, 1.0, 0.329], ["N", 0.6667, 0.1667, 0.329], ["N", 0.8333, 0.5, 0.329], ["N", 0.0, 0.8333, 0.329], ["N", 1.0, 0.3333, 0.329], ["H", 0.3333, 1.0, 0.3093], ["H", 0.1667, 0.1667, 0.3093], ["H", 0.3333, 0.5, 0.3093], ["H", 0.5, 0.8333, 0.3093], ["H", 0.6667, 0.6667, 0.3093], ["H", 0.6667, 0.1667, 0.3093], ["H", 0.8333, 0.5, 0.3093], ["H", 0.0, 0.8333, 0.3093], ["H", 1.0, 0.3333, 0.3093], ["Ga", 0.0019, 0.5013, 0.9985], ["Ga", 0.1648, 0.8319, 0.0014], ["Ga", 0.0036, 0.002, 0.9996], ["Ga", 0.1747, 0.3466, 0.9977], ["Ga", 0.334, 0.6676, 0.0009], ["Ga", 0.333, 0.1666, 0.002], ["Ga", 0.5085, 0.5016, 0.001], ["Ga", 0.668, 0.8412, 0.9991], ["Ga", 0.4971, 0.9983, 0.0027], ["Ga", 0.6563, 0.3218, 0.0016], ["Ga", 0.8342, 0.6689, 0.9995], ["Ga", 0.8336, 0.1758, 0.9987], ["N", 0.167, 0.6676, 0.0127], ["N", 0.3295, 0.9999, 0.0138], ["N", 0.1686, 0.1741, 0.0108], ["N", 0.342, 0.504, 0.0124], ["N", 0.5013, 0.8338, 0.0126], ["N", 0.4959, 0.3324, 0.0143], ["N", 0.67, 0.6755, 0.0116], ["N", 0.837, 0.006, 0.0104], ["N", 0.6637, 0.1623, 0.0142], ["N", 0.8271, 0.4963, 0.0109], ["N", 0.9972, 0.8331, 0.0128], ["N", 0.0062, 0.3365, 0.012], ["Ga", 0.1662, 0.6663, 0.0502], ["Ga", 0.3327, 0.9999, 0.0511], ["Ga", 0.1669, 0.1687, 0.0496], ["Ga", 0.3341, 0.4998, 0.05], ["Ga", 0.5004, 0.833, 0.0504], ["Ga", 0.4995, 0.3333, 0.0512], ["Ga", 0.6674, 0.6684, 0.0499], ["Ga", 0.8339, 0.0015, 0.0492], ["Ga", 0.667, 0.1663, 0.051], ["Ga", 0.8329, 0.4995, 0.0495], ["Ga", 0.9992, 0.8331, 0.0503], ["Ga", 0.0012, 0.3337, 0.0495], ["N", 0.0, 0.5, 0.0626], ["N", 0.1667, 0.8333, 0.0626], ["N", 0.0, 0.0, 0.0626], ["N", 0.1667, 0.3333, 0.0626], ["N", 0.3333, 0.6667, 0.0626], ["N", 0.3333, 0.1667, 0.0626], ["N", 0.5, 0.5, 0.0626], ["N", 0.6667, 0.8333, 0.0626], ["N", 0.5, 0.0, 0.0626], ["N", 0.6667, 0.3333, 0.0626], ["N", 0.8333, 0.6667, 0.0626], ["N", 0.8333, 0.1667, 0.0626], ["Ga", 0.0, 0.5, 0.1004], ["Ga", 0.1667, 0.8333, 0.1004], ["Ga", 0.0, 0.0, 0.1004], ["Ga", 0.1667, 0.3333, 0.1004], ["Ga", 0.3333, 0.6667, 0.1004], ["Ga", 0.3333, 0.1667, 0.1004], ["Ga", 0.5, 0.5, 0.1004], ["Ga", 0.6667, 0.8333, 0.1004], ["Ga", 0.5, 0.0, 0.1004], ["Ga", 0.6667, 0.3333, 0.1004], ["Ga", 0.8333, 0.6667, 0.1004], ["Ga", 0.8333, 0.1667, 0.1004], ["N", 0.1667, 0.6667, 0.1127], ["N", 0.3333, 1.0, 0.1127], ["N", 0.1667, 0.1667, 0.1127], ["N", 0.3333, 0.5, 0.1127], ["N", 0.5, 0.8333, 0.1127], ["N", 0.5, 0.3333, 0.1127], ["N", 0.6667, 0.6667, 0.1127], ["N", 0.8333, 1.0, 0.1127], ["N", 0.6667, 0.1667, 0.1127], ["N", 0.8333, 0.5, 0.1127], ["N", 0.0, 0.8333, 0.1127], ["N", 1.0, 0.3333, 0.1127], ["Ga", 0.1667, 0.6667, 0.1506], ["Ga", 0.3333, 1.0, 0.1506], ["Ga", 0.1667, 0.1667, 0.1506], ["Ga", 0.3333, 0.5, 0.1506], ["Ga", 0.5, 0.8333, 0.1506], ["Ga", 0.5, 0.3333, 0.1506], ["Ga", 0.6667, 0.6667, 0.1506], ["Ga", 0.8333, 1.0, 0.1506], ["Ga", 0.6667, 0.1667, 0.1506], ["Ga", 0.8333, 0.5, 0.1506], ["Ga", 0.0, 0.8333, 0.1506], ["Ga", 1.0, 0.3333, 0.1506], ["N", 0.0, 0.5, 0.1629], ["N", 0.1667, 0.8333, 0.1629], ["N", 0.0, 0.0, 0.1629], ["N", 0.1667, 0.3333, 0.1629], ["N", 0.3333, 0.6667, 0.1629], ["N", 0.3333, 0.1667, 0.1629], ["N", 0.5, 0.5, 0.1629], ["N", 0.6667, 0.8333, 0.1629], ["N", 0.5, 0.0, 0.1629], ["N", 0.6667, 0.3333, 0.1629], ["N", 0.8333, 0.6667, 0.1629], ["N", 0.8333, 0.1667, 0.1629], ["Ga", 0.0, 0.5, 0.2007], ["Ga", 0.1667, 0.8333, 0.2007], ["Ga", 0.0, 0.0, 0.2007], ["Ga", 0.1667, 0.3333, 0.2007], ["Ga", 0.3333, 0.6667, 0.2007], ["Ga", 0.3333, 0.1667, 0.2007], ["Ga", 0.5, 0.5, 0.2007], ["Ga", 0.6667, 0.8333, 0.2007], ["Ga", 0.5, 0.0, 0.2007], ["Ga", 0.6667, 0.3333, 0.2007], ["Ga", 0.8333, 0.6667, 0.2007], ["Ga", 0.8333, 0.1667, 0.2007], ["N", 0.1667, 0.6667, 0.2131], ["N", 0.3333, 1.0, 0.2131], ["N", 0.1667, 0.1667, 0.2131], ["N", 0.3333, 0.5, 0.2131], ["N", 0.5, 0.8333, 0.2131], ["N", 0.5, 0.3333, 0.2131], ["N", 0.6667, 0.6667, 0.2131], ["N", 0.8333, 1.0, 0.2131], ["N", 0.6667, 0.1667, 0.2131], ["N", 0.8333, 0.5, 0.2131], ["N", 0.0, 0.8333, 0.2131], ["N", 1.0, 0.3333, 0.2131], ["H", 0.3333, 1.0, 0.2328], ["H", 0.1667, 0.1667, 0.2328], ["H", 0.3333, 0.5, 0.2328], ["H", 0.5, 0.8333, 0.2328], ["H", 0.6667, 0.6667, 0.2328], ["H", 0.6667, 0.1667, 0.2328], ["H", 0.8333, 0.5, 0.2328], ["H", 0.0, 0.8333, 0.2328], ["H", 1.0, 0.3333, 0.2328], ["O", 0.3359, 0.2077, 0.8962], ["O", 0.965, 0.8411, 0.6962], ["O", 0.1784, 0.1569, 0.6147], ["O", 0.2987, 0.4195, 0.6175], ["P", 0.9747, 0.4807, 0.6048], ["O", 0.5272, 0.8975, 0.9243], ["O", 0.2261, 0.6167, 0.8385], ["O", 0.5983, 0.6027, 0.7931], ["Al", 0.4912, 0.3277, 0.8291], ["O", 0.3536, 0.1855, 0.5742], ["O", 0.4446, 0.5673, 0.9382], ["O", 0.0198, 0.674, 0.6758], ["O", 0.4536, 0.9813, 0.9675], ["O", 0.152, 0.3331, 0.5773], ["P", 0.2812, 0.6443, 0.8113], ["O", 0.129, 0.7345, 0.872], ["O", 0.3316, 0.0411, 0.7674], ["P", 0.4779, 0.3176, 0.5852], ["P", 0.4539, 0.1084, 0.956], ["P", 0.0863, 0.279, 0.8857], ["P", 0.3002, 0.282, 0.628], ["O", 0.6533, 0.557, 0.9237], ["P", 0.8287, 0.0021, 0.5869], ["O", 0.124, 0.8557, 0.5781], ["P", 0.0014, 0.7528, 0.5942], ["O", 0.7297, 0.3656, 0.7326], ["O", 0.5749, 0.4779, 0.9686], ["O", 0.1688, 0.9867, 0.8692], ["O", 0.4743, 0.4735, 0.8325], ["O", 0.5299, 0.9529, 0.8461], ["O", 0.5973, 0.2125, 0.7697], ["O", 0.1473, 0.2076, 0.8659], ["O", 0.7793, 0.5694, 0.7613], ["P", 0.0937, 0.9782, 0.6761], ["O", 0.337, 0.6649, 0.9658], ["P", 0.6554, 0.2017, 0.7425], ["O", 0.1445, 0.8391, 0.9662], ["O", 0.7875, 0.1891, 0.7498], ["O", 0.6697, 0.3758, 0.8346], ["P", 0.8105, 0.1562, 0.904], ["O", 0.3741, 0.8067, 0.8068], ["O", 0.0191, 0.9475, 0.743], ["Al", 0.0016, 0.4497, 0.7835], ["O", 0.202, 0.9367, 0.6724], ["O", 0.3041, 0.0987, 0.962], ["P", 0.7027, 0.5341, 0.9511], ["O", 0.0965, 0.4086, 0.8725], ["O", 0.89, 0.0476, 0.7632], ["O", 0.2829, 0.9069, 0.8384], ["O", 0.6153, 0.322, 0.579], ["O", 0.2007, 0.7896, 0.7118], ["O", 0.8697, 0.2944, 0.9175], ["O", 0.8614, 0.403, 0.6228], ["P", 0.978, 0.9785, 0.7727], ["P", 0.43, 0.936, 0.8265], ["O", 0.4805, 0.1193, 0.9274], ["P", 0.1413, 0.9583, 0.9515], ["O", 0.4775, 0.0616, 0.8079], ["O", 0.7901, 0.0333, 0.9234], ["O", 0.818, 0.671, 0.963], ["Al", 0.0906, 0.5592, 0.8618], ["P", 0.6553, 0.8959, 0.9339], ["O", 0.6705, 0.1109, 0.8915], ["O", 0.9881, 0.2877, 0.7796], ["O", 0.2261, 0.4026, 0.9629], ["O", 0.587, 0.7411, 0.8318], ["Al", 0.7732, 0.6587, 0.7894], ["O", 0.7013, 0.8675, 0.5772], ["O", 0.7471, 0.092, 0.7964], ["O", 0.0407, 0.6479, 0.6074], ["P", 0.5227, 0.6098, 0.8177], ["O", 0.3059, 0.2764, 0.6561], ["P", 0.8477, 0.1525, 0.7756], ["O", 0.8543, 0.0075, 0.616], ["P", 0.2637, 0.1622, 0.8717], ["Al", 0.8713, 0.3649, 0.9489], ["O", 0.1406, 0.9492, 0.9235], ["P", 0.8938, 0.6594, 0.6908], ["P", 0.8216, 0.4761, 0.827], ["O", 0.6609, 0.7758, 0.9192], ["O", 0.8729, 0.8331, 0.7817], ["O", 0.3565, 0.9389, 0.8854], ["O", 0.6691, 0.881, 0.9624], ["O", 0.2719, 0.7486, 0.6643], ["O", 0.4502, 0.2614, 0.7974], ["O", 0.4444, 0.3054, 0.6153], ["O", 0.753, 0.4328, 0.9452], ["O", 0.8671, 0.4156, 0.8048], ["O", 0.1002, 0.0664, 0.7881], ["P", 0.2323, 0.888, 0.8679], ["O", 0.8451, 0.9793, 0.7133], ["O", 0.9155, 0.1645, 0.883], ["P", 0.1959, 0.777, 0.6838], ["O", 0.8002, 0.2122, 0.9667], ["O", 0.8673, 0.6699, 0.5785], ["O", 0.1103, 0.468, 0.6125], ["O", 0.4983, 0.575, 0.8891], ["O", 0.9028, 0.6129, 0.7193], ["O", 0.8263, 0.1312, 0.577], ["P", 0.9678, 0.9673, 0.7165], ["P", 0.2847, 0.5401, 0.9468], ["O", 0.3715, 0.5791, 0.8047], ["O", 0.9683, 0.0045, 0.5777], ["O", 0.756, 0.5999, 0.68], ["O", 0.8368, 0.6142, 0.8168], ["O", 0.5489, 0.2369, 0.9712], ["O", 0.1641, 0.5891, 0.7918], ["O", 0.1076, 0.0725, 0.7004], ["O", 0.3545, 0.1982, 0.8475], ["O", 0.921, 0.5023, 0.8497], ["O", 0.0433, 0.0014, 0.9646], ["Al", 0.5017, 0.0142, 0.9048], ["O", 0.1291, 0.2788, 0.9121], ["P", 0.5479, 0.6097, 0.9153], ["P", 0.2229, 0.4567, 0.5956], ["P", 0.8423, 0.511, 0.7431], ["O", 0.4833, 0.4528, 0.5763], ["O", 0.9548, 0.4506, 0.5759], ["O", 0.9637, 0.5029, 0.7541], ["O", 0.9851, 0.8333, 0.6166], ["Al", 0.0148, 0.0052, 0.6176], ["O", 0.317, 0.5928, 0.5824], ["P", 0.445, 0.1367, 0.7839], ["O", 0.355, 0.8476, 0.5646], ["O", 0.0228, 0.0009, 0.6544], ["O", 0.0109, 0.4983, 0.9644], ["O", 0.5633, 0.1089, 0.723], ["O", 0.2157, 0.5511, 0.9237]]}, "definitions": "The barrier for holes is the channel's valence edge less the insulator's, and that for electrons is the insulator's conduction edge less the channel's. By our own rule, the glass's valence edge passes over one filled level for every 20 anions, which in oxides usually puts it 0.2 to 0.7 eV under the highest, and with nitrogen can put it further. Its conduction edge passes over up to as many empty levels that are spread over fewer than ten atoms.", "run_times": ["r²SCAN and HSE06 on the channel's crystal (4 atoms): 11 s on 16 vCPUs (Intel Xeon).", "melt, quench and vibrations of the glass with PET-MAD, 6 runs (112 atoms): 1,599 to 1,708 s each on 4 vCPUs (AMD EPYC).", "r²SCAN relaxation of the glass in the DFT code, 6 runs (112 atoms): 231 to 1,158 s each on 16 vCPUs (AMD EPYC, Intel Xeon).", "levels of the glass in the DFT code, once with HSE06 and twice with dielectric-dependent PBE0, 6 runs (112 atoms): 265 to 820 s each on 16 vCPUs (AMD EPYC, Intel Xeon).", "melt and quench of the insulator on the channel with PET-MAD, 10 runs (296 atoms): 1,253 to 2,231 s each on 16 vCPUs (AMD EPYC).", "r²SCAN relaxation of the stack in the DFT code, 10 runs (386 atoms): 482 to 1,193 s each on 16 vCPUs (AMD EPYC, Intel Xeon)."]}